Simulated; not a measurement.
{"formula": "Ti3PdO", "space_group": "Cmcm", "property": "electric field gradients and quadrupole couplings", "method": {"name": "r²SCAN", "program": "dft", "known_error": "In our tests on 74 crystals, 83 quadrupole couplings of various elements lay typically 10% from the measured ones, and within 25% four times in five, though small ones can be far off."}, "notes": ["The gradients are for atoms at rest. Vzz is the tensor's principal value of largest size. A coupling is the size of eQVzz/h, for the isotope's tabulated quadrupole moment Q (Stone, IAEA, INDC(NDS)-0833, 2021). A site's number counts its element's sites in the structure's order."], "caution": "Some of these results are doubtful; see the notes after them.", "values": {"sites": {"Ti1": {"Vzz_1e21_V_per_m2": -3.27, "asymmetry": 0.31, "Vzz_axis": "along a", "isotope": "49Ti", "quadrupole_coupling_size_MHz": 19.5, "highest_NQR_line_MHz": 4.14}, "Ti2": {"Vzz_1e21_V_per_m2": 0.48, "asymmetry": 0.11, "Vzz_axis": "at 69° to its shortest bond (to O)", "isotope": "49Ti", "quadrupole_coupling_size_MHz": 2.88, "highest_NQR_line_MHz": 0.615}, "Pd": {"Vzz_1e21_V_per_m2": null}, "O": {"Vzz_1e21_V_per_m2": -0.84, "asymmetry": 0.1, "isotope": "17O", "quadrupole_coupling_size_MHz": 0.518, "highest_NQR_line_MHz": 0.155}}}, "structure": {"cell": {"a": 3.078, "b": 10.642, "c": 8.323}, "sites": [["Ti", "4c", 0, 0.0445, 0.25], ["Ti", "8f", 0, 0.3739, 0.0492], ["Pd", "4c", 0, 0.7506, 0.25], ["O", "4a", 0, 0, 0]], "relaxed_in": "r²SCAN", "starting_structure": "a calculated one from the Open Quantum Materials Database"}, "ground_state": {"method": "r²SCAN", "program": "dft", "energy_above_hull_meV_per_atom": 27, "magnetic_order": "none"}, "notes_on_the_results": {"notes": ["In 10²¹ V/m², Vzz comes out as +7.82 (asymmetry 0.43) at Pd. That isn't given as a value, since it's what is left of large parts that cancel, on which our codes have disagreed.", "At O, a coarser mesh of k-points may change the gradient by up to a quarter, or by 0.04 × 10²¹ V/m² where it is small.", "The remaining notes are on the crystal's structure and ground state.", "Another structure of this formula, one from the Materials Project in space group I4/mcm, lies 7 meV per atom below the crystal."]}, "run_times": {"this_property": ["r²SCAN single point with electric field gradients, 2 runs (10 atoms): 9 s (1,500 k-points) and 12 s (3,024 k-points) on 16 vCPUs (AMD EPYC)."]}}